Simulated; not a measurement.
{"property": "capture of carriers at a defect's level", "host": "β-Si₃N₄", "formula": "Si3N4", "space_group": "P6_3/m", "defect": "an interstitial Ta", "symbol": "Ta_i", "level": "(+2/+1)", "series": ["Capture at the levels of Ta_i in β-Si₃N₄", "Capture at the (+2/+1) level of Ta_i in β-Si₃N₄, alone and with a neighbouring defect", "Capture at the (+2/+1) level of interstitials in β-Si₃N₄", "Capture at the (+2/+1) level of interstitial Ta, in several hosts"], "method": "Every value is calculated by DFT, and not measured, in our plane-wave PAW DFT code. Each is under its method's name: the screened hybrid HSE06; DD-r²SCAN, which is r²SCAN with a share of 1/ε∞ = 0.248 of unscreened exact exchange; the middle-range hybrid HISS; or plain r²SCAN, whose gap is too narrow. The cell has 168 sites, on r²SCAN's lattice, with one mean-value k-point and smooth cutoffs centred on 480 eV (HSE06 and HISS) and 510 eV (DD-r²SCAN and r²SCAN). Each charge's start came from a search of many sites, shapes and spins in r²SCAN and HSE06. HSE06 relaxed those starts. To find two states that a downhill path joins, one charge's structure is then given the other charge and relaxed. Each method relaxed both states at those spins, and followed each along the line through the minima, with closed shells kept unpolarised. Lower electronic states were searched for at both minima's structures, and not at the other points. The points take a looser SCF tolerance than the default, which moved a test's energy by under 0.2 meV. Where the carrier leaves its orbital on the defect, the difference of the two curves is extended as a straight line. Levels have Kumagai and Oba's correction (Phys. Rev. B 89, 195205), and count from that method's own band edges. The ions beyond the cell are added, as a second vibration that a point charge displaces, to the relaxation energies, Huang–Rhys factors, light, barriers and cross-sections. Cross-sections follow Alkauskas, Yan and Van de Walle (Phys. Rev. B 90, 075202), on each method's anharmonic curves. All take HSE06's electron–phonon coupling with the bands within 26 meV of the edge, uncorrected for the cell's charge, and a point charge's Sommerfeld factor at HSE06's harmonic mean mass. That analysis is by our own code. There is no spin–orbit coupling, dispersion term, vibrational entropy or narrowing of the gap by vibrations.", "lab_check": {"result": "This kind missed most of the marks that were set before it was compared with measurements. Only its levels passed. The figures are HSE06's, mostly for Si, Ge and GaN, and no gate oxide or silicon nitride was checked.", "levels": "Passed in HSE06 and DD-r²SCAN, and missed in the other two. 55 of 57 were found, and missed by 0.13 eV on average (10% of the gap), and by up to 0.67. DD-r²SCAN's missed by 0.13, HISS's by 0.18 and r²SCAN's by 0.28. Differences within a host missed by 0.14 eV, which is 90% of their mean size, though those over 0.2 eV had the right sign in 93% of pairs. The only three in oxides (Ga₂O₃ and ZnO) were all about 0.4 eV too shallow (34 to 71% of their depth). HSE06's gaps of GaN and AlN are 8% too narrow, and the other hybrids' 5 to 16% too wide. Oxides' gaps may be further off.", "relaxation_energies": "Missed. 20 were too large by 0.17 eV on average (53% of the measured mean), as an offset and not a factor, and the other hybrids' were larger still. In GaN about 0.07 eV of that comes from how the measured ones are defined. Changes within a host were good to 28%, and those over 0.1 eV had the right sign in 96% of pairs. Ten phonon energies were 37% too low, largely as they leave out the ions beyond the cell.", "light": "Missed. All 16 energies were too low, by 0.45 eV on average (17%; DD-r²SCAN's missed by 12% and HISS's by 11%) and by up to 1.3 in ZnO, though changes over 0.2 eV within a host all had the right sign. Ten widths in GaN were within 11% on average, but their order was unreliable.", "cross_sections": "Missed badly. 30 of 44 got a value. The 16 that release under three times their relaxation energy were off by a median factor of 10, and by up to 10⁵. The other 14 were off by a median factor of about 6,000, and by up to 10¹⁰ or more, nearly all too low, as were all 7 at attractive centres.", "barriers": "Missed. The cross-sections' own had a value for only 11, which missed by 0.02 eV on average, or as much as their size. Of the 16 classical barriers on the curves, 8 were under 0.1 eV, and the rest were 0.12 to 2.3 eV. So a high barrier or a small cross-section here doesn't show that the real capture is slow."}, "known_error": "A random sample, of 69 levels of 25 defects, was repeated in HSE06 in a cell about twice as large, at one k-point. In gaps over 2 eV the levels moved by 0.3% of the gap on average, the relaxation energies by 1.5% of their mean and the barriers by 5% of theirs. In narrower gaps those were 1.3%, 7% and 27%, the last mostly in a few cases. Cross-sections typically moved under twofold, but at worst by over 10⁵ (in Ge). By the later, fuller set of those repeats, about one in nine distances between the minima, and one in seven Huang–Rhys factors, moved by 10% or more. Searching 26 crossings in all coordinates changed their barriers by about 20% of their mean, and lowered 5 by over 0.1 eV. In a small cell, VASP's HSE06 repeated 172 sums of the two relaxation energies to 0.3% of their mean in the wider gaps, and to 0.5% in the narrower. In one more it ended in another electronic state, and was 55% higher. A barrier that rests on an extended curve is rough. Searching 47 defects again, with three times the random moves, found a state that was over 0.1 eV lower at 5 of their 154 stable charges (3%), all in oxides.", "definitions": "Q is the mass-weighted distance along the straight line from the higher charge's minimum (x = 0) to the lower's (x = 1). A charge's relaxation energy is its energy at the other's structure above its own minimum. Its phonon energy is from the cell's curvature along Q about that minimum, and its Huang–Rhys factor counts the phonons in its relaxation. A barrier on the curves is the least classical energy at which the two states meet, with the carrier at its band's edge. Tunnelling or a crossing off the line can make a real activation energy far lower, and a repulsive centre's field adds to it. Marcus's is (released − λ)²/4λ, for the mean relaxation energy λ, where the two are within twofold. A capture is inverted if it releases more than the final charge's relaxation energy. Light's energies are vertical ones, between the level and that band's edge. They're given where they lie in the gap and both charges keep the carrier on the defect, and don't show that it glows. A width is at half height, for a Gaussian. It takes one vibration along the line for all those in the cell, and so is narrower than they would give wherever soft and stiff ones both take part. A cross-section is for direct capture by many phonons alone, into one final structure, and is the coefficient over √(3kT/m), with the density-of-states mass. It leaves out capture through excited or hydrogen-like states, other vibrations, Auger capture and light, so a real one can be far larger. The carrier is taken to be in its band, though many oxides trap holes by themselves. A host's atom between the sites, with an empty site beside it, has sometimes just swung aside by about 1 Å, with its bonds whole. A small v is a vacancy.", "band_gap_eV": {"HSE06": 5.77, "DD-r²SCAN": 6.95, "HISS": 6.62, "r²SCAN": 4.99}, "level_above_valence_band_eV": {"HSE06": 3.12, "DD-r²SCAN": 3.79, "HISS": 3.79, "r²SCAN": 2.48}, "distance_between_the_minima_u½Å": {"HSE06": 0.98, "DD-r²SCAN": 0.98, "HISS": 0.93, "r²SCAN": 1.02}, "longest_move_of_an_atom_Å": {"HSE06": 0.09, "DD-r²SCAN": 0.09, "HISS": 0.08, "r²SCAN": 0.09}, "part_of_each_relaxation_energy_from_ions_beyond_the_cell_eV": 0.21, "states": [{"charge": 2, "net_spin_μB": 3, "structure_in_HSE06": "One Ta lies between the sites, with 6 N at 2.37 Å and 6 Si at 2.85 Å. Only an atom's twelve nearest neighbours are counted, and others may be as near as the last.", "relaxation_energy_eV": {"HSE06": 0.64, "DD-r²SCAN": 0.68, "HISS": 0.67, "r²SCAN": 0.66}, "phonon_energy_meV": {"HSE06": 62, "DD-r²SCAN": 64, "HISS": 67, "r²SCAN": 60}, "Huang_Rhys_factor": {"HSE06": 8.7, "DD-r²SCAN": 9.0, "HISS": 8.5, "r²SCAN": 9.0}}, {"charge": 1, "net_spin_μB": 2, "structure_in_HSE06": "One Ta lies between the sites, with 6 N at 2.40 to 2.41 Å and 6 Si at 2.77 to 2.83 Å. Only an atom's twelve nearest neighbours are counted, and others may be as near as the last.", "relaxation_energy_eV": {"HSE06": 0.58, "DD-r²SCAN": 0.63, "HISS": 0.61, "r²SCAN": 0.59}, "phonon_energy_meV": {"HSE06": 58, "DD-r²SCAN": 60, "HISS": 63, "r²SCAN": 56}, "Huang_Rhys_factor": {"HSE06": 8.1, "DD-r²SCAN": 8.5, "HISS": 8.0, "r²SCAN": 8.5}}], "electron_capture": {"reaction": "Ta_i(+2) + e⁻ → Ta_i(+1)", "centre": "attractive", "energy_released_eV": {"HSE06": 2.65, "DD-r²SCAN": 3.16, "HISS": 2.84, "r²SCAN": 2.51}, "barrier_rests_on_an_extended_curve_in": "HSE06, DD-r²SCAN, HISS and r²SCAN", "barrier_on_the_curves_eV": {"DD-r²SCAN": "over 2.5"}, "Marcus's_barrier_eV": {"HSE06": 1.7, "DD-r²SCAN": 2.4, "HISS": 1.89, "r²SCAN": 1.42}, "emitted_light_eV": {"HSE06": 2.07, "DD-r²SCAN": 2.53, "HISS": 2.23, "r²SCAN": 1.92}, "its_width_at_0_K_eV": {"HSE06": 0.5, "DD-r²SCAN": 0.53, "HISS": 0.52, "r²SCAN": 0.51}, "absorbed_light_that_frees_the_carrier_eV": {"HSE06": 3.29, "DD-r²SCAN": 3.84, "HISS": 3.51, "r²SCAN": 3.17}, "doubts_on_the_cross_section": "In HSE06 the capture releases over three times its relaxation energy, where one vibration gives far too little, and other routes usually take over. The coupling along the line is very weak, as it is where symmetry forbids it, so other vibrations, or a band just past the edge, may carry the capture. An attractive centre often captures much faster through its hydrogen-like states.", "direct_multiphonon_cross_section_at_300_K_cm²": {"HSE06": "under 1e-24", "DD-r²SCAN": "under 1e-24", "HISS": "under 1e-24", "r²SCAN": "under 1e-24"}, "in_HSE06": {"coupling_eV_per_u½Å": 0.0003, "coupling_taken_at": "Ta_i(+1)", "Sommerfeld_factor_at_300_K": 29.0}}, "hole_capture": {"reaction": "Ta_i(+1) + h⁺ → Ta_i(+2)", "centre": "repulsive", "energy_released_eV": {"HSE06": 3.12, "DD-r²SCAN": 3.79, "HISS": 3.79, "r²SCAN": 2.48}, "barrier_on_the_curves_eV": {"DD-r²SCAN": "over 2.5", "HISS": "over 2.5"}, "Marcus's_barrier_eV": {"HSE06": "over 2.5", "DD-r²SCAN": "over 2.5", "HISS": "over 2.5", "r²SCAN": 1.37}, "emitted_light_eV": {"HSE06": 2.47, "DD-r²SCAN": 3.11, "HISS": 3.12, "r²SCAN": 1.82}, "its_width_at_0_K_eV": {"HSE06": 0.55, "DD-r²SCAN": 0.57, "HISS": 0.57, "r²SCAN": 0.55}, "absorbed_light_that_frees_the_carrier_eV": {"HSE06": 3.7, "DD-r²SCAN": 4.42, "HISS": 4.4, "r²SCAN": 3.07}, "doubts_on_the_cross_section": "In HSE06 the capture releases over three times its relaxation energy, where one vibration gives far too little, and other routes usually take over. The coupling along the line is very weak, as it is where symmetry forbids it, so other vibrations, or a band just past the edge, may carry the capture.", "direct_multiphonon_cross_section_at_300_K_cm²": {"HSE06": "under 1e-24", "DD-r²SCAN": "under 1e-24", "HISS": "under 1e-24", "r²SCAN": "under 1e-24"}, "in_HSE06": {"coupling_eV_per_u½Å": 0.0008, "coupling_taken_at": "Ta_i(+1)", "Sommerfeld_factor_at_300_K": 0.00019}}, "agreement_between_methods": {"the_level_lies": {"in the gap's upper half": "HSE06, DD-r²SCAN and HISS", "in the gap's lower half": "r²SCAN"}, "the_lower_barrier_on_the_curves_is": {"the hole's": "HSE06 and r²SCAN", "neither, within 0.05 eV or both too high": "DD-r²SCAN", "the electron's": "HISS"}, "the_electron's_capture_is": {"inverted": "HSE06, DD-r²SCAN, HISS and r²SCAN"}, "the_hole's_capture_is": {"inverted": "HSE06, DD-r²SCAN, HISS and r²SCAN"}, "range_of_λ_among_the_hybrids_as_percent_of_its_mean": 6}, "atoms_in_HSE06": {"orbital_that_takes_the_carrier": "By Löwdin's projections at x = 0.5 and one k-point, which can make like atoms differ, it has 74% on Ta1 (mostly d), and 1% on the half of the atoms that is furthest from the defect.", "bonds_and_near_distances_that_change_most_Å_from_+2_to_+1": ["Si2–N6 1.696 → 1.734", "Si1–N7 1.696 → 1.734", "N2–Ta1 2.374 → 2.412", "N4–Ta1 2.375 → 2.412", "N1–Ta1 2.374 → 2.405", "N3–Ta1 2.375 → 2.405"], "columns": "atom | place at x = 0, in Å from the defect's middle | move to x = 1, in Å | moments at x = 0 and 1, in μB | Bader charges likewise", "nearest_atoms": ["Ta1 | 0.00 0.00 0.00 | 0.00 0.00 0.00 | 2.16 1.42 | 1.47 1.06", "N1 | -1.30 -1.85 -0.71 | -0.03 -0.01 -0.01 | 0.03 0.02 | -2.36 -2.38", "N2 | 2.26 -0.20 -0.71 | 0.03 0.00 -0.03 | 0.03 0.01 | -2.36 -2.40", "N3 | 1.30 1.86 0.71 | 0.03 0.01 0.01 | 0.03 0.02 | -2.36 -2.38", "N4 | -2.26 0.20 0.71 | -0.03 0.00 0.03 | 0.03 0.01 | -2.36 -2.40", "Si1 | -2.49 1.16 -0.76 | 0.07 -0.04 0.00 | 0.05 0.01 | 3.17 3.14", "Si2 | 2.49 -1.16 0.76 | -0.07 0.04 0.00 | 0.05 0.01 | 3.17 3.14", "N5 | 2.43 -0.21 2.20 | 0.04 0.01 0.03 | 0.03 0.01 | -2.39 -2.40", "N6 | 3.82 -2.21 0.72 | -0.04 0.03 0.00 | 0.00 0.00 | -2.39 -2.39", "N7 | -3.82 2.21 -0.72 | 0.04 -0.03 0.00 | 0.00 0.00 | -2.39 -2.39"]}, "curves_in_HSE06": {"columns": "x | Q in u½Å | the cell's energy in eV above its own minimum, of Ta_i(+2) | of Ta_i(+1). Brackets mark a point that the curve leaves out, as one charge's electrons are changing their state there or before it, and a dash one that wasn't obtained.", "points": ["-2.41 | -2.37 | 2.601 | –", "-1.77 | -1.74 | 1.401 | –", "-1.16 | -1.14 | 0.601 | –", "-0.56 | -0.55 | 0.141 | (0.824)", "0.00 | 0.00 | 0.000 | 0.375", "0.25 | 0.25 | 0.028 | 0.214", "0.50 | 0.49 | 0.110 | 0.096", "0.75 | 0.74 | 0.247 | 0.024", "1.00 | 0.98 | 0.438 | 0.000", "1.60 | 1.58 | 1.121 | 0.141", "2.24 | 2.20 | 2.185 | 0.602", "2.89 | 2.84 | 3.611 | 1.403", "3.57 | 3.51 | 5.464 | 2.603"]}, "host_crystal": {"primitive_cell_Å": ["0.0000 0.0000 -2.9061", "3.8027 -6.5865 0.0000", "-7.6055 0.0000 0.0000"], "supercell_matrix": [[0, 2, 1], [0, 1, -1], [-4, -1, 0]], "nearest_image_Å": 13.2, "means_over_directions_in_r²SCAN": {"optical_permittivity": 4.02, "static_permittivity": 7.75, "mean_longitudinal_optical_phonon_meV": 130}, "masses_of_one_band_and_valley_in_HSE06": {"electron": {"density_of_states": 0.71, "harmonic_mean": 0.47}, "hole": {"density_of_states": 1.0, "harmonic_mean": 0.96}}}, "run_times": ["HSE06 relaxation and search for lower electronic states in our DFT code, 3 runs (169 atoms): 22 to 68 s each on one H100.", "HSE06 in our DFT code: both charges' relaxations, the points of both curves, and the searches for lower electronic states (169 atoms): 222 s on one H100.", "HSE06 relaxation of the perfect supercell, and band edges in the primitive cell, in our DFT code (168 atoms): 27 s on one H200.", "HSE06 electron–phonon couplings with the band edges in our DFT code (169 atoms): 88 s on one H100.", "DD-r²SCAN in our DFT code: both charges' relaxations, the points of both curves, and the searches for lower electronic states (169 atoms): 288 s on one H100.", "DD-r²SCAN relaxation of the perfect supercell, and band edges in the primitive cell, in our DFT code (168 atoms): 17 s on one H200.", "HISS in our DFT code: both charges' relaxations, the points of both curves, and the searches for lower electronic states (169 atoms): 279 s on one H100.", "HISS relaxation of the perfect supercell, and band edges in the primitive cell, in our DFT code (168 atoms): 37 s on one H200.", "r²SCAN in our DFT code: both charges' relaxations, the points of both curves, and the searches for lower electronic states (169 atoms): 1,067 s on 32 vCPUs (AMD EPYC 9755).", "r²SCAN relaxation of the perfect supercell, and band edges in the primitive cell, in our DFT code (168 atoms): 12 s on 32 vCPUs (AMD EPYC)."]}